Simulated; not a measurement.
{"film": "amorphous Ga–Zn oxide (Ga:Zn = 2:1)", "defect": "an oxygen vacancy", "series": "Oxygen vacancies in amorphous Ga–Zn oxide (Ga:Zn = 2:1), from site to site", "method": "Plane-wave PAW DFT in our DFT code, at the one k-point (¼, ¼, ¼) and at the film's own fixed lattice. r²SCAN found the structures, with the middle of a smooth cutoff at 330 eV in the searches and then at 540 eV. HSE06, DD-PBE0 and HISS are single points at those structures, at 510 eV. DD-PBE0 has 1/ε∞ = 0.313 of exact exchange, by the film's calculated ε∞, and HISS is a double range-separated hybrid. An even number of electrons was relaxed without spin, and then tested for a lower magnetic state in r²SCAN, but in the hybrids only at saddles with a narrow gap. \"HSE06, relaxed\" is no single point, but has each structure converged again in HSE06. At each charge DFT relaxed starting structures about the site, and for a full shell that stayed there a learned potential proposed more. The lowest form at the site was taken, which needn't be the lowest in the cell. Where hops were searched, it then settled, step by step, into any lower minimum that it reaches with its electrons kept, either over less than 0.2 eV or, if that minimum is no hop away, by a way no higher than its lowest hop. Values are for the settled form unless they say otherwise. A vacancy lies at that O site of the perfect film which is left over when all O are matched to those by the least movement, so it can move while trapped electrons stay on some of the same metals. An ionised one often settles at another site, and its main level then includes that move. Annealing, which wasn't done, would let an ionised one find lower sites and the glass close up further about it, and so raise its levels. A formation energy has the Fermi level at the conduction edge, counts O from ½O₂ and H from ½H₂ at rest, and has Kumagai and Oba's correction for a charge's images. A level (q/q′) is the Fermi level at which those charges tie. Levels are counted from the same method's conduction edge in the perfect cell, with its atoms at rest, so a negative one is in the gap and a positive one in the band. That edge is at Γ, from a 2×2×2 mesh. Electrons that spread over more than a quarter of the atoms are the band's, and give no value. Atoms' shares and charges, lengths and harmonic wavenumbers are r²SCAN's. A free energy adds the ideal gas and three modes for each atom that comes or goes, and no other change in the film's vibrations or edges. To see whether the glass itself had relaxed, each full shell's form was undone, with any missing O put back in the best of up to 25 holes. A form one hop away wasn't, and may include such a gain. It's the end of one of the lowest few hops, and others may end lower. In, Ga and Zn count as bonded to O within 2.65, 2.35 and 2.5 Å, and to H within 2.45, 2.2 and 2.25. A bond to O is broken or made if it passes that by 0.15 Å on both sides. Coordinates are in Å from the O, the vacant site, the H or the middle of two H.", "film's_making": "The film is modelled by 8 cubic, periodic and stoichiometric cells of 168 atoms, with no surface and no hydrogen of their own. A learned potential cooled each from a melt, at 10 K/ps from 1,900 to 700 K, at no pressure. r²SCAN relaxed the cells to zero pressure, though a cube keeps a shear stress of about 1 GPa, and aged them: it put a vacancy (neutral, and +2) or a proton at each O, or a hydride beside each metal atom, relaxed, undid that and relaxed again, and kept any form that was over 0.04 eV lower with no O–O or metal–metal bond. A wider search can still find lower ones. A sputtered or ALD film isn't made so, and its structure may differ.", "known_errors": "At 34 sites r²SCAN's search was repeated with twice the effort and another seed. Of their 60 forms, 49 kept their energy within 0.05 eV. Seven came out lower, by up to 0.4 eV (about 30% of r²SCAN's gap), and four higher, by up to 0.75. Forms in five compositions were relaxed again in cells eight times as large, in r²SCAN at the lower cutoff and with no new search. Some bare vacancies then gave their electrons to the band, and fell by 0.4 to 1.5 eV (30% of r²SCAN's gap or more), so the small cell can hold forms that a film wouldn't. They were all three neutral ones whose filled level lay within 0.3 eV of the conduction edge, three of 13 from there to 0.7, and seven of nine at +1 within 0.6, but none of 13 deeper forms. With electrons kept at the defect, 39 levels moved by 0.05 eV (root mean square; 4% of that gap), and 81 formation energies by 0.06, but 20 others, in which more than five atoms move over 0.5 Å, by 0.18 (15%). At the same structures, 16 r²SCAN levels differed in VASP by 0.04 eV, and 40 formation energies by 0.07 (root mean squares; 3 and 5% of the gap). From each method's conduction edge, 29 levels lay on average 0.57 eV higher in r²SCAN than in the RPA with G₀W₀'s edge, and 0.40 higher in HSE06 (19 and 14% of G₀W₀'s gap). DD-PBE0's and HISS's differed from the RPA's by 2 and 5% of it (root mean squares), though their gaps are 17% wider. Where the ionised vacancy barely stays at its site, how far it settles depends on the search. ", "lab_check": "We found no measured thermodynamic level or formation energy of this defect in an amorphous film, so those and their trends with composition are unchecked. In crystalline ZnO, each method makes the vacancy deep, with no stable +1 charge, as is observed. Its filled level's depth there was 32% (1.0 eV) less than its absorption peak's energy in HSE06, which misses our bar of 0.8 eV, and 9 to 11% less in DD-PBE0 and HISS. With no bar set, 53 neutral vacancies' filled levels in amorphous InGaZnO₄ were compared with the mean optical depths of states in two sorts of transistor, which were put down to vacancies only by comparison with DFT. On average HSE06's were 17 and 31% too shallow, DD-PBE0's 36 and 13% too deep, and HISS's within 15%. HSE06's gap of amorphous InGaZnO₄ is 21% under measured ones, and DD-PBE0's and HISS's are 8 to 9% over.", "cell": {"atoms": "Ga48 Zn24 O96", "side_Å": 12.69, "film's_density_g/cm³": 5.08}, "site": "cell 3, site 101 (Ga3), an O that was chosen at random, apart from its cell's others", "that_O_in_the_perfect_film": {"its_metals_(and_how_many_O_each_has)": "Ga at 1.85 Å (4 O), Ga at 1.87 Å (4 O), Ga at 1.97 Å (5 O)", "Bader_charge_e": -1.32, "electron's_potential_energy_over_the_mean_at_O_eV": -0.68, "atoms_within_3.5_Å_xyz": "O 0.00 0.00 0.00; Ga 0.78 -1.64 0.35; Ga -0.87 -0.03 -1.66; Ga 1.36 1.39 0.33; O 1.88 1.17 -1.60; O 0.48 1.78 2.12; O 0.37 -0.90 -2.68; O 2.31 -1.61 -0.70; O 1.16 -1.64 2.11; Zn 0.26 -0.07 2.99; O -1.33 1.72 -2.08; O -1.89 2.30 0.83; O -0.22 -3.10 0.07; Ga 2.15 -0.55 -2.21; O 0.79 3.10 -0.21; O -2.55 -0.87 -1.82; O 2.96 0.91 1.14; Zn -2.53 0.87 2.04; O -1.54 -0.49 2.98"}, "cell's_gap_eV": {"r²SCAN": 1.63, "HSE06": 2.83, "DD-PBE0": 4.18, "HISS": 3.8, "HSE06, relaxed": 2.89}, "calculated_static_permittivity_in_the_correction": 10.4, "charges": [{"charge": "+2", "starting_structures": "30, of which 6 went to another place or bonding", "has_settled_at_another_O_site": {"its_metals_(and_how_many_O_each_has)": "Ga at 1.91 Å (4 O), Ga at 2.03 Å (5 O), Zn at 2.06 Å (4 O), Ga at 2.10 Å (5 O)", "Bader_charge_e": -1.33, "electron's_potential_energy_over_the_mean_at_O_eV": 0.11}, "from_the_chosen_site_Å": 2.81, "film's_change": {"furthest_move": "O by 2.77 Å", "move_over_0.5_Å": "1 O, 1 Zn and 2 Ga", "bonds_broken": "3 Ga–O and 2 Zn–O", "bonds_made": "3 Ga–O and 1 Zn–O"}, "atoms_within_3.5_Å_xyz": "Ga 0.99 -0.46 -2.09; Ga -0.97 1.90 -1.20; O 2.12 1.34 0.48; Ga 1.69 0.33 1.88; O 0.37 1.26 -2.27; O -2.24 0.54 -1.29; Zn -0.53 -1.66 2.09; O -0.44 -1.71 -2.12; O -0.48 2.69 0.43; O 1.36 -1.43 1.99; O 2.43 -0.89 -1.08; O -1.78 -2.31 0.82; Zn -2.87 -0.97 -0.09; O 0.57 0.93 3.15", "formation_energy_eV": {"r²SCAN": 4.68, "HSE06": 5.09, "DD-PBE0": 6.34, "HISS": 6.28, "HSE06, relaxed": 5.14}, "of_which_the_images'_correction_in_r²SCAN_eV": 0.47, "a_lower_form_one_hop_away": {"hop": "the vacancy moves", "barrier_in_r²SCAN_eV": 0.85, "formation_energy_eV": {"r²SCAN": 3.98, "HSE06": 4.32, "DD-PBE0": 5.49, "HISS": 5.33, "HSE06, relaxed": 4.36}}, "formation_energy_at_the_chosen_site,_before_it_settles_eV": {"r²SCAN": 5.76, "HSE06": 6.11, "DD-PBE0": 7.31, "HISS": 7.23, "HSE06, relaxed": 6.15}}, {"charge": "+1", "starting_structures": "8, of which 1 gave electrons to the conduction band and 1 trapped their charge elsewhere in the film", "trapped_electrons": "weren't traced to particular atoms", "film's_change": {"furthest_move": "O by 1.72 Å", "move_over_0.5_Å": "3 O, 1 Zn and 1 Ga", "bonds_broken": "1 Ga–O and 3 Zn–O", "bonds_made": "2 Ga–O and 3 Zn–O"}, "trapped_electrons'_Kohn–Sham_level_eV": {"HISS": -3.41, "HSE06, relaxed": -2.56}, "formation_energy_eV": {"r²SCAN": 5.35, "HSE06": 5.54, "DD-PBE0": 6.21, "HISS": 6.33, "HSE06, relaxed": 5.56}, "of_which_the_images'_correction_in_r²SCAN_eV": 0.11}, {"charge": "0", "starting_structures": "38, of which 3 gave electrons to the conduction band", "trapped_electrons": {"in_a_bond_whose_level_is_mixed_with_r²SCAN's_highest_valence_state,_or_lies_under_it": "Ga with 3 O (and gains 0.71 e), Ga with 4 O (and gains 0.51 e)", "closest_of_those_metals": "Ga–Ga at 2.46 Å, against 3.08 in the perfect film"}, "film's_change": {"furthest_move": "O by 1.69 Å", "move_over_0.5_Å": "3 O, 1 Zn and 1 Ga", "bonds_broken": "1 Ga–O and 3 Zn–O", "bonds_made": "2 Ga–O and 3 Zn–O"}, "atoms_within_3.5_Å_xyz": "Ga 0.71 -1.22 0.45; Ga 1.34 1.16 0.60; O -0.72 -1.66 -0.68; Ga -1.03 -0.31 -1.91; O 1.86 1.14 -1.58; O -1.30 1.55 -2.00; O 2.19 -1.65 -0.76; O -1.83 2.19 0.87; O 0.39 1.86 2.36; O 0.84 2.92 -0.03; O 0.39 -0.77 -2.96; O 0.39 -2.78 1.40; Ga 2.11 -0.56 -2.26; O -1.44 -0.58 2.87; Zn -2.55 0.79 2.05; Zn 0.54 2.68 -2.07; O 3.09 1.00 1.27", "trapped_electrons'_Kohn–Sham_level_eV": {"HSE06": -2.49, "DD-PBE0": -3.7, "HISS": -3.19, "HSE06, relaxed": -2.52}, "formation_energy_eV": {"r²SCAN": 3.98, "HSE06": 3.81, "DD-PBE0": 3.91, "HISS": 4.14, "HSE06, relaxed": 3.81}, "a_lower_form_one_hop_away": {"hop": "the vacancy moves", "barrier_in_r²SCAN_eV": 1.32, "formation_energy_eV": {"r²SCAN": 3.12, "HSE06": 2.97, "DD-PBE0": 3.1, "HISS": 3.36, "HSE06, relaxed": 2.97}}}], "level_(+2/0)_from_the_conduction_edge_eV": {"r²SCAN": -0.35, "HSE06": -0.64, "DD-PBE0": -1.22, "HISS": -1.07, "HSE06, relaxed": -0.66}, "that_level_with_the_lower_forms_one_hop_away_eV": {"r²SCAN": -0.43, "HSE06": -0.67, "DD-PBE0": -1.19, "HISS": -0.98, "HSE06, relaxed": -0.69}, "stable_charge_at_the_conduction_edge,_before_any_hop": {"r²SCAN": "0", "HSE06": "0", "DD-PBE0": "0", "HISS": "0", "HSE06, relaxed": "0"}, "those_methods_agree_on_it": true, "levels_with_every_charge_at_the_chosen_site_eV": {"(+2/0)": {"r²SCAN": -0.89, "HSE06": -1.15, "DD-PBE0": -1.7, "HISS": -1.55, "HSE06, relaxed": -1.17}, "(+2/+1)": {"r²SCAN": -0.41, "HSE06": -0.56, "DD-PBE0": -1.09, "HISS": -0.9, "HSE06, relaxed": -0.59}, "(+1/0)": {"r²SCAN": -1.37, "HSE06": -1.73, "DD-PBE0": -2.3, "HISS": -2.2, "HSE06, relaxed": -1.75}}, "correlation_energy_U_there,_the_second_electron's_level_less_the_first's_eV": {"r²SCAN": -0.96, "HSE06": -1.16, "DD-PBE0": -1.21, "HISS": -1.3, "HSE06, relaxed": -1.16}, "repeats": [{"method": "Exact exchange with RPA correlation in our DFT code, on r²SCAN's orbitals, with a screening cutoff of 200 eV and at the same k-point and structures. The program warns of so coarse a mesh, but in one InGaZnO₄ cell a 2×2×2 one moved a level and two barriers by under 0.01 eV (about 1% of a barrier). The gap and the edge are G₀W₀'s, on r²SCAN, with a 2×2×2 mesh and a screening cutoff of 100 eV, and the images' correction is r²SCAN's.", "cell's_gap_eV": 3.5, "level_(+2/0)_from_the_conduction_edge_eV": -1.07}], "notes": ["At charge +2, the film doesn't go back once the defect is undone, but in r²SCAN stays 0.24 eV over where it began.", "At charge 0, the film doesn't go back once the defect is undone, but in r²SCAN stays 0.40 eV over where it began."], "note_on_the_runs": "A run of rough relaxations has up to four, with the time of all and the steps of the longest.", "run_times": ["rough r²SCAN relaxations of a search, in our DFT code, 40 runs (167 to 168 atoms): 66 to 2,040 s each on 4 vCPUs (AMD EPYC, Intel Xeon).", "relaxations with a learned potential, and not DFT, 2 runs (167 atoms): 6 to 7 s each on one shared H100.", "rough r²SCAN relaxations of a search, in our DFT code (168 atoms): 107 s on 8 vCPUs (AMD EPYC 9755).", "rough r²SCAN relaxations of a search, in our DFT code, 21 runs (167 to 168 atoms): 10 to 51 s each on one H100.", "r²SCAN relaxation and single point, in our DFT code, 3 runs (167 to 168 atoms): 12 to 13 s each on one H100.", "single points in HSE06, DD-PBE0, HISS, with the search for lower states, in our DFT code (167 atoms): 1,633 s on 16 vCPUs (AMD EPYC 9755).", "HSE06 relaxation and single point, in our DFT code, 2 runs (167 atoms): 661 to 967 s each on 16 vCPUs (AMD EPYC 9755).", "r²SCAN relaxation and single point, in our DFT code, 4 runs (167 to 168 atoms): 279 to 1,067 s each on 8 vCPUs (AMD EPYC 9755, Intel Xeon).", "single points in HSE06, DD-PBE0, HISS, with the search for lower states, in our DFT code, 4 runs (167 to 168 atoms): 36 to 114 s each on one H100.", "HSE06 relaxation and single point, in our DFT code, 3 runs (167 to 168 atoms): 20 to 40 s each on one H100.", "the molecule O₂ in each method, in our DFT code (2 atoms): 43 s on one H200.", "r²SCAN force constants by finite differences, in our DFT code (168 atoms): 282 s on 8 vCPUs (Intel Xeon).", "single point with r²SCAN, then GW, in our DFT code (168 atoms): 35 s on one H100.", "single point with r²SCAN, then the RPA, in our DFT code, 2 runs (167 atoms): 84 to 90 s each on one H100.", "single points in r²SCAN, HSE06, DD-PBE0, HISS, with the search for lower states, in our DFT code (168 atoms): 125 s on one H100.", "single points in HSE06, with the search for lower states, in our DFT code (168 atoms): 35 s on one H100."]}